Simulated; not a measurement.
{"formula": "FrMgSb", "space_group": "P4/nmm", "property": "Mössbauer parameters", "of": {"nucleus": "121Sb"}, "method": {"name": "r²SCAN+rVV10", "program": "dft", "known_error": "In our tests its isomer shifts missed 16 measured ones by 0.5 mm/s on average, and its quadrupole couplings missed 83 measured ones of various elements, three of them Sb's, by 10% in the median."}, "notes": ["The parameters are for atoms at rest. Velocities are for the γ ray of 37.13 keV. The coupling is eQVzz, for the ground level's tabulated quadrupole moment Q of −543 mb (Stone, IAEA, INDC(NDS)-0833, 2021).", "The isomer shift is against InSb, from the density at the nucleus by a straight line that is fitted to the measured shifts of 16 sites. In our tests that line put InSb itself at +0.47 mm/s, and not at zero. How well it ranks similar crystals hasn't been tested.", "Spin–orbit coupling is left out, which can move the gradients at and beside Sb. In our tests it moved some heavy elements' by next to nothing, and Bi's in Bi₂Se₃ by over half.", "The remaining notes are on the crystal's structure and ground state.", "Nearly all the compounds of Fr from which the hull is built are copies of like elements' compounds, so a missing competing phase is likelier than usual.", "Without spin–orbit coupling, a narrow gap in r²SCAN+rVV10 of a compound of Sb, Te, Hg or Tl can be too wide as well as too narrow.", "With spin–orbit coupling a gap in r²SCAN+rVV10 is usually too narrow, so it needn't be nearer the real one than the gap without."], "structure": {"origin_choice": 2, "cell": {"a": 4.92, "c": 9.121}, "sites": [["Fr", "2c", 0.25, 0.25, 0.3605], ["Mg", "2a", 0.75, 0.25, 0], ["Sb", "2c", 0.25, 0.25, 0.8259]], "relaxed_in": "r²SCAN+rVV10", "starting_structure": "a guess, made by putting other elements into another crystal's structure, with its cell estimated from like compounds, by learned potentials and a fit to DFT's volumes"}, "values": {"sites": {"Sb": {"isomer_shift_mm_per_s": 1.11, "quadrupole_coupling_mm_per_s": 0.06, "Vzz_1e21_V_per_m2": -0.131, "asymmetry": 0, "Vzz_axis": "along c"}}}, "ground_state": {"method": "r²SCAN+rVV10", "program": "dft", "energy_above_hull_meV_per_atom": 0, "magnetic_order": "none"}, "notes_on_the_results": {"notes": ["By Löwdin's projections, Sb's valence shell holds 1.80 s and 4.90 p electrons, of which the p orbital along the axis of Vzz holds 1.65 electrons, and the two across it 1.62 each on average. These counts move charge from anions to cations, so they compare only between sites with like neighbours, and to about 0.03 electron. In our tests an imbalance of under 0.2 electron followed the gradient poorly. In a few test crystals an s electron was worth about −19 mm/s of shift, and a p electron +1."]}, "run_times": {"this_property": ["r²SCAN+rVV10 single point with electric field gradients (6 atoms, 192 k-points): 16 s on 4 vCPUs (Intel Xeon).", "r²SCAN+rVV10 single point (6 atoms, 192 k-points): 24 s on 4 vCPUs (Intel Xeon).", "Together these used 2.7 vCPU-minutes."]}}